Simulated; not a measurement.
{"formula": "Cs3Fe2Cl9", "space_group": "P6_3/mmc", "property": "altermagnetism and spin splitting", "method": {"name": "r²SCAN+U+rVV10 (U = 2.5 eV on Fe)", "program": "dft", "known_error": "Its classing of a given order agreed with a second analysis for all 137 antiferromagnets in our tests, so it is as sure as the calculated order and structure."}, "notes": ["These values belong to the calculated collinear order, which may well not be the real one, and another order would have others.", "The remaining notes are on the crystal's structure and ground state.", "In our tests on five chlorides and bromides, the gap in r²SCAN with a U was up to 1.5 eV too narrow.", "r²SCAN+U+rVV10 can choose the wrong magnetic order, or give one to a crystal that really has none."], "structure": {"cell": {"a": 7.195, "c": 17.697}, "sites": [["Cs", "2b", 0, 0, 0.25], ["Cs", "4f", "1/3", "2/3", 0.0816], ["Fe", "4f", "1/3", "2/3", 0.6545], ["Cl", "6h", 0.5154, 0.0308, 0.25], ["Cl", "12k", 0.1746, 0.3492, 0.5891]], "relaxed_in": "r²SCAN+U+rVV10 (U = 2.5 eV on Fe)", "starting_structure": "a measured one from the Crystallography Open Database"}, "values": {"is_altermagnet": false, "largest_spin_moment_within_a_sphere_μB": 4.01, "best_other_order_less_best_altermagnet_meV_per_magnetic_atom": -9.2}, "measured": ["Measured: ordered moment 4.23 μB (for Fe, at 1.6 K, by neutron diffraction, on a powder).", "Measured: ordered moment 4.23 μB (hexagonal, for Fe, 1.6 K, powder neutron diffraction)."], "ground_state": {"method": "r²SCAN+U+rVV10", "program": "dft", "energy_above_hull_meV_per_atom": 0, "magnetic_order": "antiferromagnetic"}, "notes_on_the_results": {"notes": ["In the calculated order, spins are parallel out to 3.38 Å, and opposed in 2/3 of the Fe–Fe pairs at 6.87 Å and in 2/3 at 7.19 Å. The real crystal's pattern can be another.", "It isn't an altermagnet, since a translation takes one spin's atoms to the other's, which makes the two spins' bands the same at every k-point. Of the orders that were searched, the best altermagnet lies 9.2 meV per Fe higher. That compares the best order of each sort on the structure and k-points of the search's rougher runs, and so leaves out what each gains by relaxing."]}}